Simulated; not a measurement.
{"fragment": "AlCl", "formula": "AlCl", "face": "Al₃Ta(110)", "about": "Part of a network of reactions for the thermal atomic layer deposition of Al3Ta on itself. The slab was cut from the crystal at rev-vdW-DF2's lattice (a = 3.846, c = 8.550 Å), and is 8.1 Å thick, with its lowest 57% of atoms held and Al outermost. In rev-vdW-DF2 it had the lowest surface energy of 23 endings of 9 low-index faces that aren't polar, each in its smallest cell, at chemical potentials midway between those of the film's equilibria with its two neighbouring solids. In rev-vdW-DF2's tests of this slab with Cl, CO and an adatom, a finer k-mesh than the energies' moved an energy of adsorption by up to 0.01 eV (0.7%), a wider cell (where the site was the same) by 0.01 eV (0.6%), and more held layers by 0.04 eV (2.3%), where the percentages are of those energies' mean size.", "method": "Plane-wave PAW DFT. rev-vdW-DF2 made the structures and vibrations, from starts that learned potentials proposed, and r²SCAN+rVV10, optB88-vdW and RPBE are single points on those structures. optB88-vdW is close kin to rev-vdW-DF2, so their agreement shows little, and RPBE has no dispersion, so it binds large fragments too weakly. A star marks what is adsorbed. Each fragment is alone in its cell on a clean face, where a film that grows is crowded and rough. Energies are electronic, with no zero-point energy unless they say so. The slab is Al66Ta18, with its lowest 48 atoms held, in a cell of 1.40 nm² by 25 Å, with a dipole correction. Its k-mesh is 2×2 shifted for structures and 3×3 for energies, which are extrapolated from a Gaussian smearing of 0.2 eV. Each energy had a search for lower electronic states. rev-vdW-DF2's also tested for a magnet, and the other methods have spin only where it found one. Free molecules and solids were relaxed in rev-vdW-DF2 too, in cells and meshes of their own, and each method has one cutoff for them and the slab. Atoms count as bonded within 1.22 times the sum of their covalent radii plus 0.1 Å, and hollows of different stacking aren't told apart. Wavenumbers are with the slab held still, so by the reduced mass the stretch of a bond to one of its atoms is too low, by up to about half where that atom is much the lighter.", "search": "The learned potential PET-MAD relaxed 40 starts, which were made by docking it at random sites. It then tried 16 changes to the lowest. Another learned potential relaxed 48 more starts. DFT relaxed 5 of the proposed structures.", "known_errors": ["Against 9 binding energies of H, O and small molecules on Ru, Rh and Ir, derived from measurements, the mean absolute error was 0.33 eV (29% of the mean size) in rev-vdW-DF2, 0.49 (43%) in r²SCAN+rVV10, 0.33 (29%) in optB88-vdW and 0.29 (25%) in RPBE. In rev-vdW-DF2, all of them were too strong. RPBE's error is mostly that of NH₃ and two alkanes, which it binds too weakly or not at all. In rev-vdW-DF2, 7 differences between them of over 0.2 eV (0.61 on average) were 25% off, and 100% had the right sign. So rev-vdW-DF2 missed our pass mark (0.2 eV and 25%, with differences under 50% off and 85% right in sign). Trends between faces are barely tested. No measured case had a halogen, a precursor or a large ligand, or was on Mo or a compound.", "In all 26 whole reactions that were checked against tabulated enthalpies (of metal halides, carbonyls and RuO₄), all four methods put the way from the gaseous precursor to the film too far uphill, by a mean 1.6 to 1.9 eV a molecule (47% to 57% of the mean size). Their spread doesn't show this error, and how it's shared among the steps is unknown.", "A random 75 early fragments were searched again, about three times as hard and from another seed. In rev-vdW-DF2 that found a state over 0.1 eV lower (3% of a mean formation energy) in 6 of them, by at most 0.8 eV. The larger ones among them had had about 50 to 65 starts on PET-MAD, where later ones have 112."], "adsorption_energy_eV": {"reaction": "AlCl(g) → AlCl*", "rev-vdW-DF2": -1.48, "r²SCAN+rVV10": -1.86, "optB88-vdW": -1.41, "RPBE": -1.16, "range": "0.70 eV, 47% of their mean size (0.45 eV without RPBE)", "signs": "agree"}, "formation_energy_eV": {"reaction": "Al(solid) + HCl(g) → AlCl* + 0.5 H2(g)", "rev-vdW-DF2": -1.09, "r²SCAN+rVV10": -1.09, "optB88-vdW": -1.21, "RPBE": -0.82, "range": "0.39 eV, 37% of their mean size (0.12 eV without RPBE)", "signs": "agree"}, "desorption": {"about": "Whole, by detailed balance with an ideal gas, assuming that every collision sticks with no barrier, on 15 sites a nm². It may react sooner. The adsorbate's atoms vibrate harmonically on a rigid slab, with imaginary modes and those under 50 cm⁻¹ raised to that, which understates the entropy of what is loosely bound.", "°C": [200, 300, 400], "rev-vdW-DF2_zero_point_change_on_adsorbing_eV": 0.04, "free_energy_of_adsorption_at_10_Pa_eV": {"rev-vdW-DF2": [-0.3, -0.07, 0.17], "r²SCAN+rVV10": [-0.68, -0.45, -0.21], "optB88-vdW": [-0.23, 0.0, 0.23], "RPBE": [0.02, 0.25, 0.48]}, "log10_rate_constant_per_s": {"rev-vdW-DF2": [0.8, 3.4, 5.2], "r²SCAN+rVV10": [-3.2, 0.1, 2.3], "optB88-vdW": [1.5, 4.0, 5.7], "RPBE": [4.2, 6.2, 7.6], "range": [7.4, 6.1, 5.3], "range_without_RPBE": [4.7, 3.9, 3.4]}}, "in_rev-vdW-DF2": {"bonded": "Al to 4 Al and 1 Ta", "bonds_to_the_slab_Å": {"Al1–Al(s)": [2.52, 2.83, 2.98, 3.12], "Al1–Ta(s)": [2.63]}, "own_bonds_Å": {"Al1–Cl2": 2.14}, "bader_charge_e": "not given, as its basins were doubtful", "work_function_eV": {"clean": 4.01, "with_it": 4.42}, "d_band_centre_of_the_bonded_atoms_when_clean_eV": 0.47, "largest_move_of_a_slab_atom_Å": 0.57, "wavenumbers_cm-1": "29 54 132 171 216 508", "poses_and_their_eV_above_it_on_the_structures_mesh": [["Al to 4 Al and 1 Ta", 0.0], ["Al to 5 Al", 0.04]], "structure_Å": "Al1 0.00 0.00 1.23; Cl2 -0.05 0.93 3.16; Ta(s) 0.59 0.46 -1.29; Al(s) -2.14 0.31 -1.02; Al(s) 1.84 -1.78 0.02; Al(s) -0.81 2.57 -0.04; Al(s) -0.94 -2.17 0.36"}, "doubts": ["Some of these results are doubtful; see the notes after them."], "notes_on_the_results": {"doubts": ["In DFT 1 of its 5 starts didn't stay whole, and the lowest of those became Al* + Cl*, so this minimum may be a high and short-lived one, whose energy is no guide to how strongly the face binds it."]}, "run_times": ["a search for a fragment's poses with the learned potential PET-MAD (86 atoms): 132 s on 16 vCPUs (Intel Xeon).", "relaxations with a learned potential, and not DFT (86 atoms): 5 s on one shared H100.", "rev-vdW-DF2 relaxation of a slab, 6 runs (84 to 86 atoms): 35 to 1,603 s each on 16 vCPUs (AMD EPYC, Intel Xeon).", "rev-vdW-DF2 single point on a slab, with a search for lower electronic states, 4 runs (84 to 86 atoms): 18 to 240 s each on 16 vCPUs (AMD EPYC).", "r²SCAN+rVV10 single point on a slab, with a search for lower electronic states, 2 runs (84 to 86 atoms): 126 to 380 s each on 16 vCPUs (AMD EPYC, Intel Xeon).", "optB88-vdW single point on a slab, with a search for lower electronic states, 2 runs (84 to 86 atoms): 29 to 60 s each on 16 vCPUs (AMD EPYC, Intel Xeon).", "RPBE single point on a slab, with a search for lower electronic states, 2 runs (84 to 86 atoms): 28 to 60 s each on 16 vCPUs (AMD EPYC, Intel Xeon).", "rev-vdW-DF2 force constants of an adsorbate by finite differences in the DFT code (86 atoms): 381 s on 16 vCPUs (Intel Xeon)."]}